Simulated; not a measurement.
{"material": "amorphous Si₆₈B₃₂ at 2.397 g/cm³", "family": "covalent amorphous films", "design": {"base": "Si", "second": "B", "second_percent": 32, "third": null, "third_percent": 0, "fourth": null, "fourth_percent": 0, "packing": 102}, "nominal_atomic_percent": {"B": 32.0, "Si": 68.0}, "method": "One cell of this glass, which learned potentials quenched from the melt and DFT then relaxed. One cell's values scatter about the glass's. Springs hindered gas molecules from forming while it was hot, and where there is Si they also hinder any O from bonding to C or H. The density is an input. So fast a quench leaves far more dangling bonds than a real film has, and the composition may really crystallise or unmix. VASP then calculated the cells in r²SCAN+rVV10 at one k-point, without spin. A cell counts as relaxed if no force is over 0.15 eV/Å. A learned potential proposes how the ions follow a strain or a field, and directions in which it slides are pinned. That can leave one cell's modulus a fifth too high. The moduli are Voigt's averages, an upper bound. Neighbours are counted within 0.4 Å of the sum of their covalent radii but not across four-membered rings, and their means are over the atoms other than hydrogen. The mean bond length averages each kind of bond's median, and leaves out bonds to hydrogen. The formation energy is from the elements' crystals and molecules, whose runs had their own cutoff and k-meshes, with no correction. The electrons' responses are plain r²SCAN's. The spectrum is of independent electrons on a finer mesh, with the empty bands raised by HSE06's shift. The index is at 633 nm, from ε∞ in a finite field, with that spectrum's dispersion. A defect's absorption can pull a cell's index below √ε∞.", "check_against_measurements": {"summary": "Against measurements on deposited films, at their measured densities, this method's mean error, and its root-mean-square error in a change, were: Young's modulus 15% high and 31% (9 cases, and 4 with no value); index 31% high and 76% (10 cases, and 7 with no value); dielectric constant κ 4% low and 23% (13 cases, and 1 with no value). Over amorphous materials of all sorts, they were 1% high and 2% for 50 bond lengths, and 1% high and 13% for 53 coordination numbers. The index did no better than predicting no change. No formation energy or thermal conductivity was compared.", "properties": {"Young's modulus": {"bar": "missed, with an error in a change of 31%, against a bar of 22% and 143% for predicting no change", "least_change_taken_as_resolved": "37%"}, "dielectric constant κ": {"bar": "missed, with an error in a change of 23%, against a bar of 15% and 40% for predicting no change", "least_change_taken_as_resolved": "27%"}, "mean bond length": {"bar": "missed, with an error in a change of 2.7% among films, against a bar of 2% and 22% for predicting no change", "least_change_taken_as_resolved": "4%"}, "mean coordination number": {"bar": "missed, with an error in a change of 13% (15% among films), against a bar of 10% and 69% for predicting no change", "least_change_taken_as_resolved": "17%"}}, "failed": {"refractive index": "an error in a change of 76%, against a bar of 3.5% and 18% for predicting no change"}}, "atoms_in_the_cell": {"B": 32, "Si": 68}, "density_g_per_cm3": 2.397, "youngs_modulus_gpa": 148.984, "mean_coordination": 4.5, "mean_bond_length_angstrom": 2.148, "formation_energy_ev_per_atom": 0.309, "pressure_gpa": -1.497, "bulk_modulus_gpa": 89.656, "shear_modulus_gpa": 60.907, "electronic_dielectric_constant": 19.705, "hse06_gap_between_levels_at_gamma_ev": 0.684, "failures": [], "structure_from_the_learned_potential": {"cubic_cell_side_angstrom": 11.604, "positions_angstrom": {"B": [[3.038, 6.649, 3.093], [2.503, 9.977, 4.769], [4.391, 6.129, 2.137], [1.202, 9.516, 3.658], [4.511, 7.607, 3.169], [5.702, 5.286, 4.898], [0.214, 3.832, 2.003], [7.132, 1.73, 4.914], [7.037, 4.635, 5.779], [6.616, 2.904, 6.349], [10.571, 2.728, 6.735], [5.375, 4.32, 6.331], [11.591, 7.094, 1.513], [6.639, 2.797, 3.351], [11.374, 10.799, 10.23], [5.973, 8.308, 9.675], [7.09, 4.59, 3.982], [2.625, 9.081, 6.244], [10.774, 4.511, 6.656], [7.791, 3.309, 4.873], [3.572, 9.739, 9.427], [4.848, 8.917, 8.585], [3.913, 9.838, 11.142], [5.655, 1.379, 5.73], [4.695, 2.678, 6.409], [5.361, 8.835, 11.45], [4.18, 1.781, 4.882], [0.433, 3.413, 7.044], [4.297, 8.371, 10.173], [5.657, 1.342, 3.916], [4.599, 2.611, 3.292], [9.851, 5.63, 7.75]], "Si": [[4.686, 5.742, 7.6], [10.129, 3.085, 10.406], [8.144, 10.887, 3.086], [10.162, 8.401, 1.192], [11.468, 5.438, 4.875], [7.39, 2.674, 8.176], [6.524, 6.585, 8.692], [7.722, 9.128, 10.187], [2.194, 6.982, 6.478], [0.853, 2.839, 10.603], [3.9, 3.915, 4.89], [10.743, 10.629, 0.556], [7.056, 4.521, 9.662], [1.694, 3.672, 8.528], [8.929, 7.314, 11.095], [5.312, 4.552, 3.002], [2.03, 9.742, 8.085], [7.594, 9.932, 6.382], [8.593, 1.793, 0.128], [5.824, 11.34, 6.826], [7.263, 3.244, 1.441], [3.735, 5.254, 0.444], [5.525, 7.278, 4.845], [10.241, 11.318, 8.581], [2.25, 5.546, 4.603], [3.491, 0.556, 11.523], [5.767, 11.134, 2.875], [7.887, 7.185, 1.573], [1.194, 7.706, 11.593], [5.599, 3.839, 11.396], [9.62, 0.67, 1.833], [4.232, 11.223, 8.375], [1.486, 7.821, 2.593], [8.058, 6.117, 6.846], [2.704, 9.56, 1.098], [10.661, 11.38, 6.115], [10.484, 7.627, 8.08], [8.929, 9.428, 8.21], [2.531, 5.818, 8.483], [5.579, 10.868, 0.502], [7.468, 11.443, 10.846], [3.9, 9.55, 3.235], [0.76, 1.462, 6.274], [4.396, 8.167, 6.742], [3.209, 2.019, 1.836], [11.114, 9.449, 4.693], [0.952, 10.696, 2.02], [6.398, 0.736, 9.016], [1.321, 0.526, 10.385], [1.431, 1.104, 3.026], [9.08, 8.781, 3.415], [9.306, 5.223, 9.735], [3.057, 6.821, 10.495], [3.586, 2.339, 8.112], [11.549, 7.601, 6.001], [7.735, 7.904, 5.217], [0.341, 8.934, 9.638], [10.831, 5.466, 2.445], [1.907, 0.521, 8.109], [11.011, 2.288, 3.011], [5.633, 7.672, 1.472], [1.915, 3.747, 0.921], [2.558, 0.49, 4.928], [9.641, 2.01, 8.35], [8.388, 5.13, 2.472], [9.834, 3.217, 4.982], [4.73, 1.999, 10.124], [8.481, 0.168, 5.21]]}}, "structure_relaxed_by_dft": {"cubic_cell_side_angstrom": 11.604, "positions_angstrom": {"B": [[3.066, 6.623, 3.068], [2.353, 9.95, 4.838], [4.452, 6.114, 2.106], [1.374, 9.529, 3.428], [4.538, 7.616, 3.137], [5.762, 5.337, 4.916], [0.173, 3.852, 2.025], [7.129, 1.723, 4.928], [7.05, 4.648, 5.792], [6.602, 2.909, 6.336], [10.58, 2.769, 6.706], [5.348, 4.326, 6.319], [11.572, 7.071, 1.466], [6.612, 2.782, 3.349], [11.327, 10.847, 10.245], [5.994, 8.272, 9.623], [7.108, 4.623, 4.027], [2.367, 8.926, 6.261], [10.797, 4.578, 6.602], [7.766, 3.292, 4.902], [3.557, 9.621, 9.401], [4.862, 8.897, 8.54], [3.911, 9.706, 11.105], [5.629, 1.323, 5.72], [4.698, 2.662, 6.424], [5.377, 8.773, 11.402], [4.15, 1.724, 4.903], [0.45, 3.47, 7.015], [4.329, 8.286, 10.151], [5.61, 1.303, 3.922], [4.58, 2.627, 3.317], [9.896, 5.692, 7.753]], "Si": [[4.641, 5.737, 7.595], [10.121, 3.074, 10.405], [8.064, 10.847, 3.118], [10.169, 8.434, 1.196], [11.558, 5.589, 4.932], [7.387, 2.675, 8.172], [6.518, 6.558, 8.635], [7.752, 9.103, 10.161], [2.425, 6.828, 6.528], [0.832, 2.797, 10.619], [3.881, 3.852, 4.913], [10.641, 10.665, 0.545], [7.092, 4.534, 9.656], [1.668, 3.622, 8.541], [8.905, 7.299, 11.142], [5.302, 4.553, 3.056], [1.974, 9.696, 8.119], [7.656, 9.956, 6.398], [8.576, 1.772, 0.116], [5.847, 11.323, 6.889], [7.287, 3.24, 1.436], [3.714, 5.223, 0.44], [5.576, 7.325, 4.807], [10.237, 11.36, 8.567], [2.3, 5.513, 4.603], [3.478, 0.699, 11.594], [5.664, 11.092, 2.885], [7.93, 7.173, 1.647], [1.137, 7.664, 11.524], [5.622, 3.851, 11.388], [9.527, 0.652, 1.876], [4.175, 11.126, 8.361], [1.551, 7.758, 2.466], [8.099, 6.13, 6.856], [2.602, 9.537, 1.001], [10.694, 11.463, 6.079], [10.588, 7.653, 8.016], [8.977, 9.428, 8.21], [2.526, 5.731, 8.566], [5.442, 10.897, 0.484], [7.419, 11.394, 10.883], [3.757, 9.494, 3.123], [0.79, 1.486, 6.373], [4.4, 8.156, 6.697], [3.169, 2.096, 1.888], [11.305, 9.585, 4.621], [0.924, 10.806, 1.89], [6.41, 0.729, 9.025], [1.334, 0.509, 10.46], [1.384, 1.151, 3.058], [9.131, 8.8, 3.415], [9.34, 5.236, 9.74], [3.052, 6.794, 10.517], [3.588, 2.346, 8.129], [0.215, 7.811, 6.019], [7.786, 7.93, 5.234], [0.289, 8.975, 9.675], [10.882, 5.532, 2.578], [1.925, 0.503, 8.201], [10.927, 2.309, 3.011], [5.671, 7.681, 1.457], [1.863, 3.768, 0.906], [2.489, 0.493, 4.962], [9.631, 2.034, 8.327], [8.431, 5.107, 2.525], [9.788, 3.297, 4.993], [4.739, 2.007, 10.144], [8.493, 0.191, 5.205]]}}, "run_times": ["melt and quenches on learned NEPs in LAMMPS, and an anneal on PET-MAD-S 1.6, 6 runs (100 atoms): 1,942 to 2,372 s each on 4 vCPUs (Intel Xeon).", "r²SCAN+rVV10 relaxation in VASP, 6 runs (100 atoms): 393 to 1,032 s each on 16 vCPUs (AMD EPYC).", "r²SCAN response to a field in VASP, with no result, 2 runs: 47 to 62 s each on 16 vCPUs (AMD EPYC).", "r²SCAN+rVV10 elastic constants in VASP, 6 runs (100 atoms): 418 to 1,713 s each on 16 vCPUs (AMD EPYC, Intel Xeon).", "HSE06 levels in VASP, 4 runs (100 atoms): 82 to 157 s each on 16 vCPUs (AMD EPYC).", "r²SCAN optical spectrum in VASP, 4 runs (100 atoms): 173 to 409 s each on 16 vCPUs (AMD EPYC, Intel Xeon).", "r²SCAN response to a field in VASP, 2 runs (100 atoms): 2,022 to 2,172 s each on 16 vCPUs (AMD EPYC).", "r²SCAN+rVV10 force constants in VASP, 2 runs (100 atoms): 329 to 524 s each on 16 vCPUs (AMD EPYC, Intel Xeon)."]}